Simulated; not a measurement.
{"formula": "C16H40As2N2Se6", "space_group": "P-1", "property": "refractive index and optical absorption", "method": {"name": "r²SCAN+rVV10 by independent particles, moved to HSE06's gap, without excitons, local fields, phonons or spin–orbit coupling", "program": "dft", "known_error": "In our tests on three crystals of molecules or rare-gas atoms the refractive index was 6 to 9% too high, partly because their relaxed cells are denser than the measured ones."}, "notes": ["Local fields, which are strong in a molecule or a molecular ion, would lower the index most along its bonds, and can halve the birefringence.", "The onsets rest on HSE06's gap, which is too narrow in such crystals, and leave out excitons, which lower a real edge and so take back much of that error, or reverse it. In our two tests, that gap lay 0.3 and 0.4 eV above the measured edge of absorption.", "Coordinates of k are in the reciprocal axes of the conventional cell.", "The remaining notes are on the crystal's structure and ground state.", "In a crystal of molecules, the gap in r²SCAN+rVV10 was typically 35 to 45% narrower than by G₀W₀ in our tests."], "values": {"refractive_index_at_long_wavelengths": 1.96, "electronic_permittivity": 3.84, "refractive_index_at_589_nm": 2.07, "refractive_index_at_589_nm_by_polarisation": {"at 34° from b": 1.81, "at 11° from a": 2.09, "at 30° from c": 2.3}, "birefringence_at_long_wavelengths": 0.361, "birefringence_at_589_nm": 0.487, "abbe_number": 9.1, "onset_of_direct_absorption_at_1_per_μm_eV": 3.08, "onset_above_band_gap_eV": 0.07, "onset_of_direct_absorption_at_10_per_μm_eV": 3.16, "direct_absorption_at_589_nm_per_μm": 0, "efficiency_of_an_ideal_solar_cell_0.5_μm_thick_by_direct_absorption_percent": 3.8}, "structure": {"cell": {"a": 7.413, "b": 8.302, "c": 12.759, "alpha": 98.34, "beta": 96.82, "gamma": 114.87}, "sites": [["C", "2i", 0.0033, 0.2017, 0.3271], ["C", "2i", 0.1201, 0.3551, 0.4252], ["C", "2i", 0.263, 0.9703, 0.8996], ["C", "2i", 0.2685, 0.707, 0.7147], ["C", "2i", 0.2976, 0.0975, 0.5763], ["C", "2i", 0.3165, 0.0202, 0.7943], ["C", "2i", 0.3183, 0.9332, 0.6024], ["C", "2i", 0.4888, 0.7551, 0.7556], ["H", "2i", 0.028, 0.0823, 0.333], ["H", "2i", 0.0529, 0.2463, 0.2547], ["H", "2i", 0.0748, 0.3204, 0.5004], ["H", "2i", 0.1116, 0.4803, 0.415], ["H", "2i", 0.102, 0.9231, 0.9004], ["H", "2i", 0.1423, 0.0809, 0.5672], ["H", "2i", 0.1749, 0.6435, 0.7707], ["H", "2i", 0.2103, 0.6096, 0.6374], ["H", "2i", 0.2491, 0.8187, 0.5329], ["H", "2i", 0.2796, 0.3833, 0.433], ["H", "2i", 0.2657, 0.1203, 0.7756], ["H", "2i", 0.307, 0.8677, 0.9214], ["H", "2i", 0.3454, 0.0948, 0.9622], ["H", "2i", 0.3953, 0.2211, 0.6371], ["H", "2i", 0.3443, 0.1153, 0.4992], ["H", "2i", 0.411, 0.1778, 0.297], ["H", "2i", 0.4799, 0.0792, 0.7987], ["H", "2i", 0.452, 0.1591, 0.1632], ["H", "2i", 0.479, 0.9683, 0.6249], ["H", "2i", 0.4969, 0.6278, 0.76], ["As", "2i", 0.1037, 0.7428, 0.1283], ["N", "2i", 0.2247, 0.8644, 0.6959], ["Se", "2i", 0.0954, 0.7758, 0.3092], ["Se", "2i", 0.2312, 0.5158, 0.1278], ["Se", "2i", 0.2557, 0.4484, 0.9454]], "relaxed_in": "r²SCAN+rVV10", "starting_structure": "a measured one from the Crystallography Open Database"}, "ground_state": {"method": "r²SCAN+rVV10", "program": "dft", "energy_above_hull_meV_per_atom": 67, "magnetic_order": "none"}, "notes_on_the_results": {"notes": ["Every transition is moved up by 0.58 eV, which makes the least direct gap 3.02 eV, as in HSE06. That is also its band gap, to within 0.02 eV.", "The transition across r²SCAN+rVV10's least direct gap, at the zone-boundary point k = (0, 0.5, −0.5), is forbidden or nearly so: its Kane energy 2|p|²/m is under 0.01 eV. The first transition at that point whose mean Kane energy is 1 eV or more lies 2.36 eV higher.", "Some polarisation reaches 1 per μm at 3.05 eV, and at 3.65 eV all of them do, a spread of 0.60 eV. The first polarisation lies at 47° from c and the last at 38° from b, 76° apart.", "Up to 10 eV, the mean ε₂, smoothed by 0.1 eV, has 6 peaks, of which the lowest in energy and the most prominent are 3.6 at 3.7 eV, 2.9 at 5.3 eV, 3.7 at 6.6 eV and 4.8 at 7.6 eV.", "Sunlight (AM1.5G) offers 1.8 mA/cm² above the band gap of 3.01 eV, of which a film 500 nm thick on a mirror, with no reflection at its front, absorbs 1.5. With only the radiative loss of a perfect absorber with that gap, a film's efficiency would be 3.8%."]}, "run_times": {"this_property": ["HSE06 single point with band energies (66 atoms, 18 k-points, bands at 8 k-points): 72 s on 32 vCPUs (Intel Xeon).", "r²SCAN+rVV10 single point with independent-particle optics (66 atoms, 24 k-points, 12-point k-mesh for the optics, 284 bands, k·p interpolation between the k-points): 1.7 min on 16 vCPUs (Intel Xeon).", "r²SCAN+rVV10 single point with independent-particle optics (66 atoms, 24 k-points, 1 k-point for the optics, 87 empty bands): 53 s on 16 vCPUs (Intel Xeon).", "Together these used 79 vCPU-minutes."]}}